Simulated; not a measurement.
{"title": "Selective deposition: MoCl₅ [molybdenum pentachloride] on a layer of the inhibitor SiH₃(nBu) [butylsilane] on amorphous Al₂O₃ with 7.2 OH per nm²", "layer": {"each_molecule_binds_by": "SiH₃(nBu) + H* → SiC₄H₁₁* + H₂", "molecules_in_the_full_cell": 3, "molecules_per_nm2": 2.7, "note": "The layer is taken as given here, whether or not it would form and last at a process's temperature."}, "notation": "A star marks what is bound to the surface, and an inhibitor's group is written as its formula in square brackets.", "series": [{"series": "Selective deposition: MoCl₅ [molybdenum pentachloride] on a layer of SiH₃(nBu) [butylsilane] on each surface", "what_changes": "the surface"}, {"series": "Selective deposition: each precursor on a layer of SiH₃(nBu) [butylsilane] on amorphous Al₂O₃ with 7.2 OH per nm²", "what_changes": "the precursor"}, {"series": "Selective deposition: MoCl₅ [molybdenum pentachloride] on a layer of each inhibitor on amorphous Al₂O₃ with 7.2 OH per nm²", "what_changes": "the inhibitor"}], "method": {"slab": "The slab was cut from a glass that the learned potential PET-MAD-S 1.6 quenched from the melt, and that r²SCAN+rVV10 relaxed to zero stress. Its lower part is held, and carries three split water molecules. That potential placed the water, and annealed the slab, and r²SCAN+rVV10 then chose among several forms. Learned potentials proposed the layer's packing. For this record DFT relaxed all but the 52 held atoms of the slab's 156 (Al₃₆Si₃C₁₂H₄₄O₆₁), in a periodic cell of 10.36 by 10.70 Å at 90° (1.11 nm²) that is 30 Å high. Those atoms and that height are the full layer's.", "dft": "Plane-wave PAW DFT, with a cutoff of 540 eV (around which the plane waves fade out), the Γ point alone, Gaussian smearing of 0.01 eV and a dipole correction. Each gas is one molecule in a box, at the same cutoff. Structures were converged on r²SCAN+rVV10's own forces, to 0.05 eV/Å, or at worst 0.1, unless a doubt says otherwise, by our optimiser, in which a learned potential only chooses the next point. Each energy is then a single point with a search for lower electronic states, magnetic ones included. The values in HSE06-D3(BJ), optB88-vdW and rev-vdW-DF2 are such single points on r²SCAN+rVV10's structures, and not those methods' own minima or saddles.", "search": "The structures were proposed by the potential PET-MAD (PET-MAD-S 1.6, learned from r²SCAN without spin), with D3(BJ) added. For binding, the whole precursor was dropped on the layer from up to 32 starts, and the lowest were briefly annealed with the layer. A reaction's own start counts as bound too, unless the potential's way in to it has a hump that would hinder it. A lower start behind such a hump is noted, or listed as a reaction if it binds by over 1.8 eV. Each search's energies count from the lowest, in DFT, of a few forms of the layer alone, among them any lower one that it had itself made. These reactions were searched, unless a note says otherwise: up to three sorts with the face itself, at the roomiest places that the layer leaves, and the likeliest of a few sorts of attack on the inhibitor. For each, the precursor was lowered into the layer from up to 32 starts, held with its bonds half made, and annealed. The lowest structures were climbed to saddles, or scanned along those bonds. Where the top was low, the precursor was also drawn back out by stages, to look for a higher point on its way in. DFT then converged the best path's top and its products, but didn't follow the path between them. A saddle has a negative curvature in DFT along the reacting bonds, and may have soft unstable motions besides. Where none was reached, the top is a structure that springs held, without the springs' energy, which can lie above or below the true saddle. Where the way in has a top too, the values are for the one whose free energy at 500 K is estimated to be higher, and each rate takes whichever is higher by its own method and temperature. A second learned potential also annealed some of the best structures, and its structure is used where DFT found that clearly lower. A lower pose or path, or another reaction altogether, may exist.", "states": "All of these are r²SCAN+rVV10's, unless a key names another method. An atom's number is its place in the cell, and a bonded neighbour is any atom within about 1.3 times the sum of the covalent radii, which at a saddle can be a mere contact. Energies count from the surface before the step, with any arriving gas far away. Atoms' moments are Hirshfeld's. A slab's gap and edges are those of the whole thin slab at its k-points, surface states and underside included, so they aren't the material's own. The dipole is the whole cell's, and is positive where its positive end is on top. The room above a site is the mean distance to the inhibitors' nearest heavy atom from points 1.5, 3 and 4.5 Å above it, each counted up to 6 Å. Positions are those of the precursor and the atoms that hold it, with the vacuum along +z.", "rates": "Rates are by transition-state theory, from each named method's energies on r²SCAN+rVV10's structures, with a value for each temperature. The spread is the range of the methods' logarithms. rev-vdW-DF2 and optB88-vdW are close kin, so their agreement shows little. Gases are ideal, with their translation, rigid rotation, symmetry number and spin. Calculated vibrations are r²SCAN+rVV10's harmonic ones, of the whole molecule and of the surface's light atoms that it engages. A small imaginary one counts as real, and any under 50 cm⁻¹ is raised to that. Vibrations from the clean face are r²SCAN+rVV10's harmonic ones for the same sort of state without the inhibitor, so they leave out any entropy that crowding takes. Estimated vibrations come from a rule of ours, which turns a gas's rigid motions into soft vibrations and is fitted to calculated ones, so their prefactors are only typical ones. On 919 calculated states, most of them outside that fit, it misses the free energy's thermal part by 12% on average (about 13-fold in a rate at 280 °C), and by far more with bulky ligands, so it's shifted to match a like calculated state where there is one. Every site is taken to cover 0.2 nm², to match the calculated one, to ignore its neighbours and to trap each molecule that strikes it while it's empty. Desorption follows from that by detailed balance. “At once” marks a constant over kT/h, about 10¹³ s⁻¹, where this theory fails and no spread is given. A reaction's rate is how fast an unreacted site is converted for good, if that were its only reaction. A product can fall back until its by-product leaves, or until a further step uses it up, which is assumed to take a second. Only the time that a site spends unreacted is counted, so a rate can exceed that step's. The rate includes the wait for a molecule, so it can't exceed the collisions, and methods that all reach that limit may still differ on the barrier. Tunnelling, other conformers and a weakly bound molecule's free gliding are left out, so the spread isn't the whole error. These are single steps on an ideal face, and not rates of growth."}, "known_errors": ["This method's transition states missed our check against measurements: r²SCAN+rVV10 put 18 of 19, mostly of small molecules on silicon and metals, lower against the gas than experiments do, and was off by 0.38 eV on average (76% of their mean size, or 3.7 decades in a rate at 250 °C), and rev-vdW-DF2 by 0.30 eV (59%). A second check judged r²SCAN+rVV10's mean errors by pass marks that we fixed beforehand. Its measurements are mostly of small molecules, and its desorptions mostly of weakly bound ones, near 200 K. The 55 free-energy barriers to desorption from metals were 22% off, mostly too high, which passes, but is no better than guessing one value for all (rev-vdW-DF2 was 30% off, mostly too low, and misses). Without Au and Ag r²SCAN+rVV10's error is 32%, which would miss. The 31 on bare oxides and graphite were 18% off, which passes (rev-vdW-DF2 was 29% off, and misses). The 20 prefactors of desorption were 1.5 decades off, mostly too high, which only just passes, but is no better than guessing one value for all. The 16 free-energy barriers to a first reaction on metals were 26% off, mostly too low, which misses (rev-vdW-DF2 was 26% off, mostly too low, and misses). The 14 free-energy barriers to a layer's decomposition on metals were 51% off, mostly too high, which misses, and is no better than guessing one value for all (rev-vdW-DF2 was 50% off, and misses). The worst was four times too high, in a perfect layer that left its fragments no free site, and 3 more layers gave no value. The 10 chances that a precursor reacts at a collision were 4.2 decades off, too high in 8, which misses, and is no better than guessing one value for all (rev-vdW-DF2 was 4.0 decades off, too high in 8, and misses). About half of those references are our estimates from the dose that saturates a face, whereas the calculation is for its best site. The 12 chances that H₂ or CH₄ reacts at a collision with a metal were 1.6 decades off, too high in 12, which passes (rev-vdW-DF2 was 1.0 decades off, too high in 10, and passes). The 43 full layers' densities were 27% off, which misses. On metals the outcome was right for 42 of 43 molecules that react on heating, and 18 of 27 that leave whole, which misses. Another 5 of its slowest cases hadn't ended. No rate was checked for a precursor of Mo, Ru or Hf, on a native oxide, or for any precursor on a layer.", "The layer is one packing in a small periodic cell, on an ideal slab, and a missing molecule repeats in every cell. A real layer has a range of gaps, and boundaries and dirt, and can spread aside to make room. A co-reactant can also change it, as by hydrolysing a silane's remaining ligands. So these numbers don't say whether a real film grows. No barrier in a layer has been checked against a measurement.", "Forty cases on layers were searched again, from another seed and with twice the effort. In r²SCAN+rVV10, 76 bound states moved by 0.06 eV on average (5% of the binding), and three were lower by 0.2 to 0.9 eV. 126 reactions' tops moved by 0.15 eV (13% of their mean distance from the gas's level): 12 were lower by 0.2 to 1.3 eV, and 14 higher by 0.2 to 1.0. So the fastest rate at 250 °C moved over a hundredfold on 17 of 75 faces. Both searches share their potentials and their rules for sites, and can miss the same path.", "Outside the rates, energies are electronic ones, extrapolated to no smearing, with no zero-point, thermal or entropy terms and no spin–orbit coupling. They hold for this slab and coverage, and the slab's size wasn't varied for this case.", "These are calculated steps on ideal slabs, and no forecast of whether or where a film grows, even where the methods agree. A rule that we built on such steps called 22 of 50 published cases of selective deposition rightly (44%), where always saying “no selectivity” gets 25.", "The Al₂O₃ slab isn't in its lowest form. The values here count from the slab as it was prepared, unless they say otherwise."], "doubts": ["This is one patch of 1.1 nm² of one glass, whose sites differ from each other and from other patches'."], "on_the_full_layer": {"doubts": ["Some of these results are doubtful; see the notes after them."], "the_layer_alone": {"room_above_the_roomiest_site_Å": 2.9, "gap_eV": {"r²SCAN+rVV10": 4.32, "HSE06-D3(BJ)": 5.17}, "band_edges_from_the_vacuum_eV": {"r²SCAN+rVV10": {"highest_filled": -6.66, "lowest_empty": -2.34}, "HSE06-D3(BJ)": {"highest_filled": -7.29, "lowest_empty": -2.12}}, "dipole_e_Å": -0.38}, "binding": {"value": {"quantity": "adsorption energy of the whole precursor, which is negative where it binds", "eV": {"r²SCAN+rVV10": -1.05, "HSE06-D3(BJ)": -1.27, "optB88-vdW": -1.15, "rev-vdW-DF2": -0.88}, "agreement": "The slab's 4 methods with dispersion agree on the sign, and span 0.39 eV, or 37% of r²SCAN+rVV10's value."}, "held_by": "bonding of its Mo to the face's O and hydrogen bonding of its Cl to the face's H", "shortest_distances_Å": {"its Cl to the face's H": 2.37, "its Mo to the face's O": 2.25}, "height_of_its_Mo_above_the_undisturbed_layer's_highest_heavy_atom_Å": -3.7, "bader_charge_of_the_bound_molecule_e": -0.15}, "reactions": [{"sort": "scission of its Mo–Cl bond", "equation": "MoCl₅ → MoCl₄* + Cl*", "outcome": "DFT converged a saddle. On the way in between the inhibitors, the potential found no hump that lay above both its own top of the reaction and a level 1.1 eV under the gas.", "doubts": ["Some of these results are doubtful; see the notes after them."], "values": [{"quantity": "energy of the saddle, from the layer and the gas apart", "eV": {"r²SCAN+rVV10": -0.02, "HSE06-D3(BJ)": -0.25, "optB88-vdW": -0.2, "rev-vdW-DF2": 0.04}, "agreement": "The slab's 4 methods with dispersion disagree on the sign, and span 0.29 eV."}, {"quantity": "barrier, from the bound precursor to the saddle", "eV": {"r²SCAN+rVV10": 1.03, "HSE06-D3(BJ)": 1.02, "optB88-vdW": 0.95, "rev-vdW-DF2": 0.91}, "agreement": "The slab's 4 methods with dispersion span 0.12 eV, or 12% of r²SCAN+rVV10's value."}, {"quantity": "that top less the same reaction's on the clean face, each from its own reactants apart, in its own cell and at its own best site, which needn't be the same one", "eV": {"r²SCAN+rVV10": 1.15, "HSE06-D3(BJ)": 1.02, "optB88-vdW": 0.89, "rev-vdW-DF2": 0.96}, "agreement": "The slab's 4 methods with dispersion agree on the sign, and span 0.26 eV, or 23% of r²SCAN+rVV10's value."}, {"quantity": "reaction energy with all the products on the surface, from the layer and the gas apart", "eV": {"r²SCAN+rVV10": -0.65, "HSE06-D3(BJ)": -0.88, "optB88-vdW": -0.8, "rev-vdW-DF2": -0.61}, "agreement": "The slab's 4 methods with dispersion agree on the sign, and span 0.27 eV, or 42% of r²SCAN+rVV10's value."}], "states": [{"state": "the reaction's top", "energy_eV": -0.02, "lengths_Å": {"Mo157–O100": 2.08, "Cl158–Al84": 2.5, "Mo157–Cl158": 2.5, "O100–Al84": 2.6}, "height_of_its_Mo_above_the_undisturbed_layer's_highest_heavy_atom_Å": -4.3, "other_changes_among_the_surface's_own_bonds": "O79–H106 parted", "bonded_neighbours_Å": {"Al84": "O103 1.72, O77 1.77, O87 1.79, Cl158 2.50", "O100": "H101 0.97, Al75 1.97, Mo157 2.08", "Mo157": "O100 2.08, Cl162 2.24, Cl159 2.27, Cl161 2.29, Cl160 2.32, Cl158 2.50", "Cl158": "Mo157 2.50, Al84 2.50"}, "bader_charges_e": {"Al84": 2.57, "O100": -1.31, "Mo157": 2.18, "Cl158": -0.67}, "moments_muB": {"cell": 1.0, "Mo157": 0.84}, "gap_eV": {"r²SCAN+rVV10": 0.59, "HSE06-D3(BJ)": 1.64}, "dipole_e_Å": -0.64}, {"state": "the products on the surface", "energy_eV": -0.65, "lengths_Å": {"Mo157–O100": 2.0, "Cl158–Al84": 2.23, "Mo157–Cl158": 4.36, "O100–Al84": 3.46}, "height_of_its_Mo_above_the_undisturbed_layer's_highest_heavy_atom_Å": -3.5, "other_changes_among_the_surface's_own_bonds": "O79–H106 parted", "bonded_neighbours_Å": {"Al84": "O103 1.74, O77 1.77, O87 1.80, Cl158 2.23", "O100": "H101 0.99, Al75 1.91, Mo157 2.00", "Mo157": "H110 1.94, O100 2.00, Cl159 2.26, Cl160 2.27, Cl161 2.28, Cl162 2.31", "Cl158": "Al84 2.23"}, "bader_charges_e": {"Al84": 2.56, "O100": -1.28, "Mo157": 2.16, "Cl158": -0.8}, "moments_muB": {"cell": 1.0, "Mo157": 0.81}, "gap_eV": {"r²SCAN+rVV10": 0.79, "HSE06-D3(BJ)": 1.94}, "dipole_e_Å": -0.45}], "notes_on_the_results": {"doubts": ["Its saddle wasn't followed down to the reactants and the products."]}}, {"sort": "exchange of its Cl with the face's O–H", "equation": "O–H* + MoCl₅ → O–MoCl₄* + HCl"}, {"sort": "an attack across the Si–O bond that anchors the inhibitor", "equation": "O–[C₄H₁₁Si]* + MoCl₅ → O–MoCl₄* + [C₄H₁₁Si]Cl"}], "rates": {"celsius": [250, 400, 550], "gas_pressure_Pa": 10, "log10_collisions_with_a_site_per_second": [4.1, 4.1, 4.0], "the_whole_molecule": {"vibrations": "estimated", "entropy_of_adsorption_J_per_mol_K_at_400_C_and_1_bar": -205, "desorption": {"log10_prefactor_per_second_at_400_C": 18.6, "arrhenius_activation_energy_eV_at_400_C": {"r²SCAN+rVV10": 0.95, "rev-vdW-DF2": 0.78, "optB88-vdW": 1.05, "HSE06-D3(BJ)": 1.17}, "log10_rate_constant_per_second": {"r²SCAN+rVV10": [9.4, 11.4, 12.7], "rev-vdW-DF2": [11.1, 12.8, "at once"], "optB88-vdW": [8.4, 10.7, 12.1], "HSE06-D3(BJ)": [7.3, 9.8, 11.4], "spread": [3.8, 3.0, null]}}, "log10_share_of_sites_taken_if_it_did_not_react": {"r²SCAN+rVV10": [-5.2, -7.3, -8.7], "rev-vdW-DF2": [-6.9, -8.7, -9.8], "optB88-vdW": [-4.3, -6.6, -8.1], "HSE06-D3(BJ)": [-3.1, -5.7, -7.4], "spread": [3.8, 3.0, 2.4]}}, "reactions": [{"equation": "MoCl₅ → MoCl₄* + Cl*", "note": "By r²SCAN+rVV10 at 250 °C its product mostly falls back, so its rate rests on the assumed further step, and would be higher if that is quicker.", "vibrations": "from the clean face and estimated", "over_its_transition_state_from_the_bound_molecule": {"log10_prefactor_per_second_at_400_C": 14.4, "log10_rate_constant_per_second": {"r²SCAN+rVV10": [3.5, 5.9, 7.5], "rev-vdW-DF2": [4.6, 6.8, 8.2], "optB88-vdW": [4.3, 6.5, 8.0], "HSE06-D3(BJ)": [3.6, 6.0, 7.6], "spread": [1.1, 0.9, 0.7]}}, "log10_rate_per_site_per_second_if_it_were_the_only_reaction": {"r²SCAN+rVV10": [-8.9, -10.0, -10.7], "rev-vdW-DF2": [-9.2, -10.3, -10.9], "optB88-vdW": [-7.4, -8.9, -9.7], "HSE06-D3(BJ)": [-6.7, -8.3, -9.3], "spread": [2.5, 2.0, 1.6]}}, {"equation": "O–H* + MoCl₅ → O–MoCl₄* + HCl"}, {"equation": "O–[C₄H₁₁Si]* + MoCl₅ → O–MoCl₄* + [C₄H₁₁Si]Cl, where the inhibitor's group is in square brackets", "vibrations": "calculated and estimated", "over_its_transition_state_from_the_bound_molecule": {"log10_prefactor_per_second_at_400_C": 13.2, "arrhenius_activation_energy_eV_at_400_C": {"r²SCAN+rVV10": 0.69, "rev-vdW-DF2": 0.65, "optB88-vdW": 0.72, "HSE06-D3(BJ)": 0.64}, "log10_rate_constant_per_second": {"r²SCAN+rVV10": [6.6, 8.0, 9.0], "rev-vdW-DF2": [6.9, 8.3, 9.2], "optB88-vdW": [6.2, 7.8, 8.8], "HSE06-D3(BJ)": [7.1, 8.4, 9.3], "spread": [0.9, 0.6, 0.5]}}, "log10_reverse_rate_constant_per_second": {"r²SCAN+rVV10": [7.2, 8.5, 9.4], "rev-vdW-DF2": [7.1, 8.4, 9.3], "optB88-vdW": [6.7, 8.2, 9.1], "HSE06-D3(BJ)": [6.7, 8.2, 9.1], "spread": [0.5, 0.3, 0.3]}, "desorption_of_its_by_product": {"log10_rate_constant_per_second": {"r²SCAN+rVV10": ["at once", "at once", "at once"], "rev-vdW-DF2": ["at once", "at once", "at once"], "optB88-vdW": [12.3, "at once", "at once"], "HSE06-D3(BJ)": ["at once", "at once", "at once"]}}, "log10_chance_that_a_colliding_molecule_reacts_before_it_leaves": {"r²SCAN+rVV10": [-2.8, -3.4, -3.7], "rev-vdW-DF2": [-4.1, -4.4, -4.6], "optB88-vdW": [-2.2, -2.9, -3.3], "HSE06-D3(BJ)": [-0.4, -1.4, -2.1], "spread": [3.7, 3.0, 2.5]}, "log10_rate_per_site_per_second_if_it_were_the_only_reaction": {"r²SCAN+rVV10": [1.4, 0.7, 0.3], "rev-vdW-DF2": [0.0, -0.4, -0.5], "optB88-vdW": [2.0, 1.2, 0.7], "HSE06-D3(BJ)": [3.7, 2.7, 1.9], "spread": [3.7, 3.1, 2.4]}}]}, "notes_on_the_results": {"doubts": ["D3's coefficients for Mo switch near these structures, by a step of about 0.11 eV for each such atom, so HSE06-D3(BJ)'s values are less sure."]}}, "on_the_layer_with_one_molecule_missing": {"the_layer_alone": {"room_above_the_roomiest_site_Å": 3.7, "gap_eV": {"r²SCAN+rVV10": 4.39, "HSE06-D3(BJ)": 5.24}, "band_edges_from_the_vacuum_eV": {"r²SCAN+rVV10": {"highest_filled": -6.64, "lowest_empty": -2.26}, "HSE06-D3(BJ)": {"highest_filled": -7.28, "lowest_empty": -2.04}}, "dipole_e_Å": -0.33}, "binding": {"value": {"quantity": "adsorption energy of the whole precursor, which is negative where it binds", "eV": {"r²SCAN+rVV10": -1.27, "HSE06-D3(BJ)": -1.44, "optB88-vdW": -1.35, "rev-vdW-DF2": -1.14}, "agreement": "The slab's 4 methods with dispersion agree on the sign, and span 0.30 eV, or 24% of r²SCAN+rVV10's value."}, "held_by": "bonding of its Mo to the face's O and hydrogen bonding of its Cl to the face's H", "shortest_distances_Å": {"its Cl to the face's H": 2.43, "its Mo to the face's O": 2.17}, "height_of_its_Mo_above_the_undisturbed_layer's_highest_heavy_atom_Å": -0.3, "bader_charge_of_the_bound_molecule_e": -0.16}, "reactions": [{"sort": "scission of its Mo–Cl bond", "equation": "MoCl₅ → MoCl₄* + Cl*"}, {"sort": "exchange of its Cl with the face's O–H", "equation": "O–H* + MoCl₅ → O–MoCl₄* + HCl", "outcome": "DFT converged a saddle, which in the learned potential leads from the whole precursor to the products. On the way in between the inhibitors, the potential found no hump that lay above both its own top of the reaction and a level 1.1 eV under the gas.", "values": [{"quantity": "energy of the saddle, from the layer and the gas apart", "eV": {"r²SCAN+rVV10": -0.29, "HSE06-D3(BJ)": -0.41, "optB88-vdW": -0.31, "rev-vdW-DF2": -0.11}, "agreement": "The slab's 4 methods with dispersion agree on the sign, and span 0.30 eV, or 103% of r²SCAN+rVV10's value."}, {"quantity": "barrier, from the bound precursor to the saddle", "eV": {"r²SCAN+rVV10": 0.98, "HSE06-D3(BJ)": 1.03, "optB88-vdW": 1.03, "rev-vdW-DF2": 1.03}, "agreement": "The slab's 4 methods with dispersion span 0.05 eV, or 5% of r²SCAN+rVV10's value."}, {"quantity": "that top less the same reaction's on the clean face, each from its own reactants apart, in its own cell and at its own best site, which needn't be the same one", "eV": {"r²SCAN+rVV10": 1.03, "HSE06-D3(BJ)": 1.03, "optB88-vdW": 0.92, "rev-vdW-DF2": 0.9}, "agreement": "The slab's 4 methods with dispersion agree on the sign, and span 0.13 eV, or 13% of r²SCAN+rVV10's value."}, {"quantity": "reaction energy with all the products on the surface, from the layer and the gas apart", "eV": {"r²SCAN+rVV10": -0.77, "HSE06-D3(BJ)": -0.95, "optB88-vdW": -0.77, "rev-vdW-DF2": -0.54}, "agreement": "The slab's 4 methods with dispersion agree on the sign, and span 0.41 eV, or 53% of r²SCAN+rVV10's value."}, {"quantity": "reaction energy with its last product in the gas, from the layer and the gas apart", "eV": {"r²SCAN+rVV10": -0.58, "HSE06-D3(BJ)": -0.91, "optB88-vdW": -0.61, "rev-vdW-DF2": -0.44}, "agreement": "The slab's 4 methods with dispersion agree on the sign, and span 0.47 eV, or 81% of r²SCAN+rVV10's value."}], "states": [{"state": "the reaction's top", "energy_eV": -0.29, "lengths_Å": {"H104–Cl144": 1.47, "Mo142–O103": 1.91, "O103–H104": 1.32, "Mo142–Cl144": 2.68}, "height_of_its_Mo_above_the_undisturbed_layer's_highest_heavy_atom_Å": -0.2, "bonded_neighbours_Å": {"O103": "Al84 1.79, Mo142 1.91", "H104": "Cl144 1.47", "Mo142": "O103 1.91, Cl145 2.24, Cl146 2.25, Cl147 2.29, Cl143 2.41, Cl144 2.68", "Cl144": "H104 1.47, Mo142 2.68"}, "bader_charges_e": {"O103": -1.26, "H104": 0.51, "Mo142": 2.21, "Cl144": -0.5}, "moments_muB": {"cell": 1.0, "Mo142": 0.79}, "gap_eV": {"r²SCAN+rVV10": 0.75, "HSE06-D3(BJ)": 1.92}, "dipole_e_Å": -0.72}, {"state": "the products on the surface", "energy_eV": -0.77, "lengths_Å": {"H104–Cl144": 1.34, "Mo142–O103": 1.8, "O103–H104": 2.66, "Mo142–Cl144": 2.71}, "height_of_its_Mo_above_the_undisturbed_layer's_highest_heavy_atom_Å": -0.3, "bonded_neighbours_Å": {"O103": "Al84 1.77, Mo142 1.80", "H104": "Cl144 1.34", "Mo142": "O103 1.80, Cl145 2.25, Cl147 2.29, Cl146 2.30, Cl143 2.47, Cl144 2.71", "Cl144": "H104 1.34, Mo142 2.71"}, "bader_charges_e": {"O103": -1.19, "H104": 0.42, "Mo142": 2.25, "Cl144": -0.4}, "moments_muB": {"cell": 1.0, "Mo142": 0.79}, "gap_eV": {"r²SCAN+rVV10": 1.08, "HSE06-D3(BJ)": 2.3}, "dipole_e_Å": -1.01}, {"state": "the surface without what leaves", "energy_eV": -0.58, "lengths_Å": {"Mo142–O103": 1.75}, "height_of_its_Mo_above_the_undisturbed_layer's_highest_heavy_atom_Å": -0.5, "bonded_neighbours_Å": {"O103": "Mo142 1.75, Al84 1.79", "Mo142": "O103 1.75, Cl146 2.28, Cl145 2.28, Cl147 2.29, Cl143 2.36"}, "bader_charges_e": {"O103": -1.14, "Mo142": 2.22}, "moments_muB": {"cell": 1.0, "Mo142": 0.78}, "gap_eV": {"r²SCAN+rVV10": 1.16, "HSE06-D3(BJ)": 2.39}, "dipole_e_Å": -0.86}], "positions_Å": {"the reaction's top": "Al84 7.89 10.80 15.63; O103 8.08 9.87 17.15; H104 7.62 8.64 17.22; Mo142 7.40 10.17 18.91; Cl143 5.36 10.95 17.89; Cl144 6.86 7.69 18.05; Cl145 7.85 12.29 19.49; Cl146 6.17 9.46 20.67; Cl147 9.37 9.42 19.82"}}, {"sort": "an attack at the inhibitor's own Si–H", "equation": "[C₄H₁₀Si]H* + MoCl₅ → [C₄H₁₀Si]MoCl₄* + HCl", "outcome": "DFT converged a saddle, which in the learned potential leads from the whole precursor to the products. On the way in between the inhibitors, the potential found no hump that lay above both its own top of the reaction and a level 1.1 eV under the gas.", "values": [{"quantity": "energy of the saddle, from the layer and the gas apart", "eV": {"r²SCAN+rVV10": -0.2, "HSE06-D3(BJ)": -0.46, "optB88-vdW": -0.19, "rev-vdW-DF2": 0.0}, "agreement": "The slab's 4 methods with dispersion span 0.46 eV, or 230% of r²SCAN+rVV10's value."}, {"quantity": "barrier, from the bound precursor to the saddle", "eV": {"r²SCAN+rVV10": 1.07, "HSE06-D3(BJ)": 0.98, "optB88-vdW": 1.16, "rev-vdW-DF2": 1.14}, "agreement": "The slab's 4 methods with dispersion span 0.18 eV, or 17% of r²SCAN+rVV10's value."}, {"quantity": "reaction energy with all the products on the surface, from the layer and the gas apart", "eV": {"r²SCAN+rVV10": -0.57, "HSE06-D3(BJ)": -0.97, "optB88-vdW": -0.55, "rev-vdW-DF2": -0.34}, "agreement": "The slab's 4 methods with dispersion agree on the sign, and span 0.63 eV, or 111% of r²SCAN+rVV10's value."}, {"quantity": "reaction energy with its last product in the gas, from the layer and the gas apart", "eV": {"r²SCAN+rVV10": -0.23, "HSE06-D3(BJ)": -0.64, "optB88-vdW": -0.2, "rev-vdW-DF2": -0.06}, "agreement": "The slab's 4 methods with dispersion agree on the sign, and span 0.58 eV, or 252% of r²SCAN+rVV10's value."}], "states": [{"state": "the reaction's top", "energy_eV": -0.2, "lengths_Å": {"H111–Cl143": 1.37, "Mo142–Si110": 2.65, "Si110–H111": 2.02, "Mo142–Cl143": 3.14}, "height_of_its_Mo_above_the_undisturbed_layer's_highest_heavy_atom_Å": 0.3, "bonded_neighbours_Å": {"Si110": "H112 1.48, O106 1.63, C116 1.86, Mo142 2.65", "H111": "Cl143 1.37", "Mo142": "Cl146 2.24, Cl144 2.29, Cl147 2.29, Cl145 2.31, O106 2.53, Si110 2.65", "Cl143": "H111 1.37"}, "bader_charges_e": {"Si110": 2.47, "H111": 0.18, "Mo142": 1.71, "Cl143": -0.33}, "moments_muB": {"cell": 1.0, "Mo142": 0.88}, "gap_eV": {"r²SCAN+rVV10": 0.86, "HSE06-D3(BJ)": 2.05}, "dipole_e_Å": -0.74}, {"state": "the products on the surface", "energy_eV": -0.57, "lengths_Å": {"H111–Cl143": 1.3, "Mo142–Si110": 2.51, "Si110–H111": 3.83, "Mo142–Cl143": 3.6}, "height_of_its_Mo_above_the_undisturbed_layer's_highest_heavy_atom_Å": 0.2, "bonded_neighbours_Å": {"Si110": "H112 1.48, O106 1.64, C116 1.86, Mo142 2.51", "H111": "Cl143 1.30", "Mo142": "Cl147 2.27, Cl144 2.29, Cl145 2.30, Cl146 2.31, O106 2.42, Si110 2.51", "Cl143": "H111 1.30"}, "bader_charges_e": {"Si110": 2.55, "H111": 0.34, "Mo142": 1.58, "Cl143": -0.36}, "moments_muB": {"cell": 1.0, "Mo142": 0.86}, "gap_eV": {"r²SCAN+rVV10": 0.96, "HSE06-D3(BJ)": 2.19}, "dipole_e_Å": -0.74}, {"state": "the surface without what leaves", "energy_eV": -0.23, "lengths_Å": {"Mo142–Si110": 2.52}, "height_of_its_Mo_above_the_undisturbed_layer's_highest_heavy_atom_Å": 0.2, "bonded_neighbours_Å": {"Si110": "H112 1.48, O106 1.64, C116 1.86, Mo142 2.52", "Mo142": "Cl147 2.27, Cl146 2.27, Cl144 2.30, Cl145 2.31, O106 2.44, Si110 2.52"}, "bader_charges_e": {"Si110": 2.54, "Mo142": 1.58}, "moments_muB": {"cell": 1.0, "Mo142": 0.85}, "gap_eV": {"r²SCAN+rVV10": 1.02, "HSE06-D3(BJ)": 2.24}, "dipole_e_Å": -0.76}]}], "rates": {"celsius": [250, 400, 550], "gas_pressure_Pa": 10, "log10_collisions_with_a_site_per_second": [4.1, 4.1, 4.0], "the_whole_molecule": {"vibrations": "estimated", "entropy_of_adsorption_J_per_mol_K_at_400_C_and_1_bar": -197, "desorption": {"log10_prefactor_per_second_at_400_C": 18.2, "arrhenius_activation_energy_eV_at_400_C": {"r²SCAN+rVV10": 1.21, "rev-vdW-DF2": 1.07, "optB88-vdW": 1.29, "HSE06-D3(BJ)": 1.38}, "log10_rate_constant_per_second": {"r²SCAN+rVV10": [6.5, 9.1, 10.8], "rev-vdW-DF2": [7.8, 10.1, 11.6], "optB88-vdW": [5.8, 8.5, 10.3], "HSE06-D3(BJ)": [4.9, 7.9, 9.7], "spread": [2.9, 2.2, 1.9]}}, "log10_share_of_sites_taken_if_it_did_not_react": {"r²SCAN+rVV10": [-2.4, -5.0, -6.7], "rev-vdW-DF2": [-3.7, -6.0, -7.5], "optB88-vdW": [-1.6, -4.5, -6.2], "HSE06-D3(BJ)": [-0.8, -3.8, -5.7], "spread": [2.9, 2.2, 1.8]}}, "reactions": [{"equation": "MoCl₅ → MoCl₄* + Cl*"}, {"equation": "O–H* + MoCl₅ → O–MoCl₄* + HCl", "vibrations": "calculated and from the clean face and estimated", "over_its_transition_state_from_the_bound_molecule": {"log10_prefactor_per_second_at_400_C": 13.2, "arrhenius_activation_energy_eV_at_400_C": {"r²SCAN+rVV10": 0.93, "rev-vdW-DF2": 0.98, "optB88-vdW": 0.98, "HSE06-D3(BJ)": 0.98}, "log10_rate_constant_per_second": {"r²SCAN+rVV10": [4.2, 6.2, 7.5], "rev-vdW-DF2": [3.8, 5.9, 7.2], "optB88-vdW": [3.7, 5.8, 7.2], "HSE06-D3(BJ)": [3.8, 5.9, 7.2], "spread": [0.5, 0.4, 0.3]}}, "log10_reverse_rate_constant_per_second": {"r²SCAN+rVV10": [7.8, 8.6, 9.2], "rev-vdW-DF2": [8.3, 9.0, 9.5], "optB88-vdW": [8.1, 8.8, 9.3], "HSE06-D3(BJ)": [7.3, 8.2, 8.8], "spread": [1.0, 0.8, 0.7]}, "desorption_of_its_by_product": "at once", "log10_chance_that_a_colliding_molecule_reacts_before_it_leaves": {"r²SCAN+rVV10": [-2.3, -2.9, -3.2], "rev-vdW-DF2": [-4.0, -4.2, -4.3], "optB88-vdW": [-2.0, -2.7, -3.1], "HSE06-D3(BJ)": [-1.1, -2.0, -2.5], "spread": [2.9, 2.2, 1.8]}, "log10_rate_per_site_per_second_if_it_were_the_only_reaction": {"r²SCAN+rVV10": [1.9, 1.2, 0.8], "rev-vdW-DF2": [0.2, -0.1, -0.3], "optB88-vdW": [2.1, 1.4, 1.0], "HSE06-D3(BJ)": [3.0, 2.1, 1.6], "spread": [2.8, 2.2, 1.9]}}, {"equation": "[C₄H₁₀Si]H* + MoCl₅ → [C₄H₁₀Si]MoCl₄* + HCl, where the inhibitor's group is in square brackets", "vibrations": "calculated and estimated", "over_its_transition_state_from_the_bound_molecule": {"log10_prefactor_per_second_at_400_C": 13.9, "log10_rate_constant_per_second": {"r²SCAN+rVV10": [3.1, 5.5, 7.0], "rev-vdW-DF2": [2.4, 5.0, 6.6], "optB88-vdW": [2.3, 4.8, 6.5], "HSE06-D3(BJ)": [4.0, 6.2, 7.6], "spread": [1.7, 1.4, 1.1]}}, "log10_rate_per_site_per_second_if_it_were_the_only_reaction": {"r²SCAN+rVV10": [0.7, 0.4, 0.3], "rev-vdW-DF2": [-1.2, -1.1, -0.9], "optB88-vdW": [0.6, 0.4, 0.3], "HSE06-D3(BJ)": [3.1, 2.4, 1.9], "spread": [4.3, 3.5, 2.8]}}]}}, "run_times": ["annealing of the layer with the learned potential PET-MAD and D3(BJ), 2 runs (141 to 156 atoms): 490 to 839 s each on 16 vCPUs (AMD EPYC, Intel Xeon).", "search for the precursor's poses on the layer with the learned potential PET-MAD and D3(BJ), 2 runs (147 to 162 atoms): 748 to 1,294 s each on 16 vCPUs (AMD EPYC, Intel Xeon).", "search for the precursor's reaction in the layer with the learned potential PET-MAD and D3(BJ), 6 runs (147 to 162 atoms): 2,595 to 3,949 s each on 16 vCPUs (AMD EPYC, Intel Xeon).", "r²SCAN+rVV10 relaxation of a molecule in the DFT code, with the learned potential PET-MAD choosing the steps, 3 runs (2 to 17 atoms): 15 to 104 s each on 8 vCPUs (AMD EPYC).", "r²SCAN+rVV10 single point of a molecule in the DFT code, with a search for lower electronic states, 3 runs (2 to 17 atoms): 16 to 115 s each on 8 vCPUs (AMD EPYC, Intel Xeon).", "r²SCAN+rVV10 relaxation, with the learned potential PET-MAD choosing the steps, 27 runs (141 to 162 atoms): 36 to 814 s each on 16 vCPUs (AMD EPYC, Intel Xeon).", "anneals by molecular dynamics, and relaxations with a learned potential, and not DFT, 10 runs (147 to 162 atoms): 119 to 178 s each on one shared H100.", "r²SCAN+rVV10 single point, with a search for lower electronic states, 19 runs (141 to 162 atoms): 49 to 604 s each on 16 vCPUs (AMD EPYC, Intel Xeon).", "r²SCAN+rVV10 search for a saddle in the DFT code, with the learned potential PET-MAD choosing the steps, 12 runs (147 to 162 atoms): 182 to 2,264 s each on 16 vCPUs (AMD EPYC, Intel Xeon).", "rev-vdW-DF2 single point, with a search for lower electronic states, 2 runs (141 to 156 atoms): 70 to 102 s each on 16 vCPUs (AMD EPYC, Intel Xeon).", "optB88-vdW single point, with a search for lower electronic states, 2 runs (141 to 156 atoms): 34 to 79 s each on 16 vCPUs (AMD EPYC, Intel Xeon).", "HSE06-D3(BJ) single point, with a search for lower electronic states, 2 runs (141 to 156 atoms): 287 to 466 s each on 16 vCPUs (AMD EPYC, Intel Xeon).", "rev-vdW-DF2 single point of a molecule in the DFT code, with a search for lower electronic states, 3 runs (2 to 17 atoms): 15 to 101 s each on 8 vCPUs (AMD EPYC, Intel Xeon).", "optB88-vdW single point of a molecule in the DFT code, with a search for lower electronic states, 3 runs (2 to 17 atoms): 11 to 117 s each on 8 vCPUs (AMD EPYC, Intel Xeon).", "HSE06-D3(BJ) single point of a molecule in the DFT code, with a search for lower electronic states (6 atoms): 16 s on one H200.", "HSE06-D3(BJ) single point of a molecule in the DFT code, with a search for lower electronic states, 2 runs (2 to 17 atoms): 14 to 160 s each on 8 vCPUs (AMD EPYC, Intel Xeon).", "rev-vdW-DF2 single points on 8 structures in the DFT code, with a search for lower electronic states (162 atoms): 2,194 s on 16 vCPUs (Intel Xeon).", "optB88-vdW single points on 8 structures in the DFT code, with a search for lower electronic states (162 atoms): 572 s on 16 vCPUs (AMD EPYC).", "HSE06-D3(BJ) single points on 8 structures in the DFT code, with a search for lower electronic states (162 atoms): 5,802 s on 16 vCPUs (Intel Xeon).", "r²SCAN+rVV10 force constants by finite differences in the DFT code, 7 runs (141 to 162 atoms): 203 to 2,582 s each on 16 vCPUs (AMD EPYC, Intel Xeon).", "r²SCAN+rVV10 force constants by finite differences in the DFT code (6 atoms): 446 s on 8 vCPUs (AMD EPYC).", "rev-vdW-DF2 single points on 9 structures in the DFT code, with a search for lower electronic states (147 atoms): 537 s on 16 vCPUs (AMD EPYC).", "optB88-vdW single points on 9 structures in the DFT code, with a search for lower electronic states (147 atoms): 1,316 s on 16 vCPUs (Intel Xeon).", "HSE06-D3(BJ) single points on 9 structures in the DFT code, with a search for lower electronic states (147 atoms): 3,457 s on 16 vCPUs (AMD EPYC)."]}